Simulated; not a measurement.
{"formula": "SnNb2O6", "space_group": "C2/c", "property": "relaxed structure and ground state", "method": {"name": "optB86b-vdW", "program": "VASP 6.6.1", "in_general": "The crystal is relaxed with density functional theory in VASP, a plane-wave PAW code, using optB86b-vdW, a nonlocal van der Waals functional, with spin. DFT starts from a learned potential's guess (PET-MAD or PET-OMat) where that lies near the starting structure, and from the starting structure too where the guess goes far. A few collinear magnetic orders are tried wherever a moment survives, and the relaxation keeps the starting symmetry unless such an order lowers it. All this is at 0 K, for perfectly ordered crystals, without zero-point energy, spin–orbit coupling or a Hubbard U. VASP gives the energies, forces and stresses, and our own optimiser moves the atoms and the cell, with the stress corrected for the finite cutoff."}, "structure": {"cell": {"a": 17.167, "b": 4.899, "c": 5.584, "beta": 91.11}, "sites": [["Sn", "4e", 0, 0.2354, 0.25], ["Nb", "8f", 0.1697, 0.2401, 0.6747], ["O", "8f", 0.0727, 0.0807, 0.5929], ["O", "8f", 0.1425, 0.4591, 0.9299], ["O", "8f", 0.2193, 0.0622, 0.3509]], "relaxed_in": "optB86b-vdW", "starting_structure": "a measured one from the Crystallography Open Database", "before_relaxation": {"space_group": "C2/c", "cell": {"a": 17.093, "b": 4.877, "c": 5.558, "beta": 90.85}, "sites": [["Sn", "4e", 0, 0.2405, 0.25], ["Nb", "8f", 0.1699, 0.2419, 0.6723], ["O", "8f", 0.0731, 0.0799, 0.5987], ["O", "8f", 0.1426, 0.4581, 0.9308], ["O", "8f", 0.2192, 0.0632, 0.3527]]}}, "values": {"volume_Å3_per_atom": 13.04, "density_g_per_cm3": 5.67, "formation_energy_eV_per_atom": -2.55, "band_gap_eV": 1.85, "least_direct_gap_eV": 1.93, "magnetic_order": "none"}, "measured": ["Measured at an unlisted temperature: a = 17.093 Å, b = 4.877 Å, c = 5.558 Å and β = 90.85° (Ercit and Černý, The Canadian Mineralogist 26, 899, 1988; COD 9004194). The relaxed volume is 1.4% larger. In the measured cell, the relaxed fractional coordinates put every atom within 0.04 Å of its measured place."], "notes_on_the_results": {"notes": ["Relaxed SnNb₂O₆: space group C2/c, 18 atoms in the primitive cell, 13.04 Å³ per atom, 5.67 g/cm³", "Neighbours: Sn has 4 O (2 at 2.18 and 2 at 2.39 Å) [SnO₄, all to one side, with angles of 75, 79, 90 and 143°]. Nb has 6 O at 1.85 to 2.19 Å [NbO₆ octahedron, uneven bonds, angles 76 to 101°]. O1 has 1 Nb at 1.89 Å and 2 Sn at 2.18 and 2.39 Å. O2 has 2 Nb at 1.85 and 2.06 Å (150° apart). O3 has 3 Nb (1 at 1.96, 1 at 2.14 and 1 at 2.19 Å). The shortest Nb–Nb distance is 3.41 Å, Sn–Sn 3.62 Å and Sn–Nb 3.72 Å.", "Formation energy: −2.550 eV per atom, from white Sn (space group I4_1/amd; optB86b-vdW puts this form 23 meV per atom lower than grey Sn), bcc Nb (space group Im-3m) and O₂ molecules.", "Magnetism: no moments survive from a start with parallel spins.", "Band gap (optB86b-vdW): 1.85 eV, indirect, from the zone-boundary point k = (1, 0, 0) to a point near k = (0.89, 0.26, −0.12). The least direct gap is 1.93 eV, at a point near k = (0.99, 0.2, 0.06). Here k is in the reciprocal axes of the conventional cell."]}, "run_times": {"this_calculation": ["VASP, optB86b-vdW single point, 2 runs (18 atoms): 77 s (25 k-points, spin-polarised, light settings) and 1.8 min (100 k-points) on 32 vCPUs (Intel Xeon).", "The learned potential PET-OMat, finite-difference Hessian to precondition DFT's relaxation (18 atoms): 16 s on 4 vCPUs (Intel Xeon).", "VASP, optB86b-vdW relaxation (18 atoms, 25 k-points, 5 steps): 3.6 min on 32 vCPUs (Intel Xeon).", "VASP, optB86b-vdW single point with band energies (18 atoms, 36 k-points, bands at 147 k-points): 11 min on 32 vCPUs (Intel Xeon).", "Together these used 9.2 vCPU-hours."]}}